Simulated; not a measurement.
{"formula": "Ca2PtZn", "space_group": "Amm2", "property": "plasma frequency and Fermi velocity", "method": {"name": "r²SCAN", "program": "The DFT code and BoltzTraP2 26.3.1", "known_error": "In our tests on 28 metals, its plasma frequencies missed the measured ones by 13% in the median and were mostly too high, most of all in the magnets Fe and FeSn, at 1.7 and 2.6 times the measured."}, "notes": ["BoltzTraP2 interpolated the bands from 808 irreducible k-points. The sums over the Fermi surface are at 300 K, without spin–orbit coupling. The plasma frequency is Drude's, unscreened. All electrons are taken to have one mean free path λ, which isn't calculated. Correlations that make electrons heavier are left out."], "caution": "The crystal's structure or ground state is in some doubt; see the notes after the results.", "structure": {"cell": {"a": 4.304, "b": 4.212, "c": 10.744}, "sites": [["Ca", "2a", 0, 0, 0], ["Ca", "2b", 0.5, 0, 0.2853], ["Pt", "2a", 0, 0, 0.7071], ["Zn", "2b", 0.5, 0, 0.5827]], "relaxed_in": "r²SCAN", "starting_structure": "a calculated one from the Alexandria database"}, "values": {"plasma_frequency_eV": 4.28, "rms_fermi_velocity_1e5_m_per_s": 5.78, "resistivity_times_mean_free_path_1e-16_ohm_m2": 16.7, "lowest_plasma_frequency_eV": 3.46, "highest_plasma_frequency_eV": 5.34, "resistivity_times_mean_free_path_along_best_axis_1e-16_ohm_m2": 11.9, "resistivity_times_mean_free_path_along_worst_axis_1e-16_ohm_m2": 22.3}, "ground_state": {"method": "r²SCAN", "program": "dft", "energy_above_hull_meV_per_atom": 13, "magnetic_order": "none"}, "notes_on_the_results": {"notes": ["The plasma frequency is 5.34 eV along a, 3.81 along b and 3.46 along c, with a root mean square of 4.28. On their own k-mesh, these sums have 0.51 states per eV and atom at the Fermi level.", "The resistivity times λ is 11.9 × 10⁻¹⁶ Ω m² along a, 19.5 along b and 22.3 along c, with a harmonic mean of 16.7.", "The remaining notes are on the crystal's structure and ground state.", "The crystal lies 13 meV per atom above another structure of this formula, one from OQMD in space group P2_1/m."]}, "run_times": {"this_property": ["r²SCAN single point with band energies, 4 runs (4 atoms, 480 k-points): from 14 s (bands at 150 k-points) to 25 s (bands at 320 k-points) on 4 vCPUs (AMD EPYC), summing to 75 s.", "r²SCAN single point with band energies (4 atoms, 480 k-points, bands at 808 k-points): 10 s on 16 vCPUs (AMD EPYC).", "BoltzTraP2, band interpolation and Boltzmann transport, 3 runs (4 atoms, 4 bands): from 8 s (150 irreducible k-points) to 9 s (808 irreducible k-points) on 4 vCPUs (AMD EPYC), summing to 25 s.", "Together these used 9.3 vCPU-minutes."]}}